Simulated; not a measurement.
{"material": "P6/mmm LaCu₂(10-10) on Pbcn W₂C(010)", "family": "joints between two conductors", "design": {"substrate": "W2C", "film": "LaCu2", "fit": 1}, "method": "One abrupt interface between two stoichiometric slabs in vacuum, at 0 K, with the film strained to the substrate. Indices are on the axes of each space group's standard setting. Each crystal was relaxed beforehand in r²SCAN+rVV10 in VASP. The learned potential PET-MAD ranked its faces and endings, and with D3 chose the arrangement, and but for magnetic metals and some other magnets set the film's thinning and inner displacements and each slab's far face, which DFT holds as they are. r²SCAN+rVV10 in our DFT code (PAW, 480 eV, dipole correction) relaxed up to 6 Å on each side of the interface, and the same atoms of each slab alone, for up to three pairs of endings. The values are those of the pair with the highest work of separation less the cost of its two cuts, which is the potential's less what the bare slabs gain in DFT.", "check_against_measurements": {"summary": "The works were compared with published values for 30 pairs. The 6 pairs of solid elements, whose values rest on estimated surface energies, were 0.27 J/m² off (root mean square), but the 24 of a metal on a carbide, nitride or boride, mostly measured as liquid drops and then raised by 28% (the median by which the solid metals' calculated surface energies exceed their liquids' measured surface tensions), were 1.3 J/m² too high on average, and their differences hardly beat predicting none (1.15 against 1.26 J/m²). The work functions of 41 faces, nearly all of elements, were 0.31 eV off, and 0.11 eV too low on average. Works between other compounds, and the distance, are unchecked. About a fifth of the library was added after this comparison: most of its magnets, ordered alloys and semimetals, every crystal of over 24 atoms, and those with Pr, Nd or a noble gas.", "properties": {"work of separation": {"bar": "missed, with an error in a change of 1.18 J/m², against a bar of 0.45 and 1.44 for predicting no change", "least_change_taken_as_resolved": "1.45 J/m²"}, "contact potential": {"bar": "missed, with an error in a change of 0.41 eV, against a bar of 0.30 and 0.82 for predicting no change", "least_change_taken_as_resolved": "0.45 eV"}}}, "warnings": ["Nothing tests how far the two crystals would react in time, or whether this interface could be grown. Other faces, endings or oxygen contents can give very different values."], "caution": "Some of these results are doubtful; see the notes after them.", "substrate": {"formula": "W2C", "space_group": "Pbcn", "lattice_lengths_A": [4.705, 6.063, 5.194], "face": "(010)", "cells_in_the_ending": 1, "outer_planes_before_relaxing": "W₂C, W₂C at 1.6 Å", "on_the_relaxed_bare_face": "each element's outermost atom lies at a depth of 0.0 Å for C and 0.3 Å for W", "bare_work_function_eV": 4.75}, "film": {"formula": "LaCu2", "space_group": "P6/mmm", "lattice_lengths_A": [4.283, 4.283, 3.848], "face": "(10-10)", "cells_in_the_ending": 1, "outer_planes_before_relaxing": "Cu, Cu at 1.2 Å, La at 2.5 Å", "on_the_relaxed_bare_face": "each element's outermost atom lies at a depth of 0.0 Å for Cu and 2.1 Å for La", "note": "The lattice lengths are the unstrained crystal's, and the bare levels the strained film's.", "bare_work_function_eV": 4.23}, "fit": "6 cells of LaCu₂(10-10) on 4 of W₂C(010), with [2-42-3] along [100], in 97.7 Å² and 168 atoms; the film is strained by +0.2% and −1.4% in the plane and +0.7% along its normal", "values": {"work_of_separation_J_per_m2": 4.34, "shortest_distance_across_A": 1.94, "contact_potential_eV": -0.52}, "standard_errors": {"work_of_separation_J_per_m2": 0.13, "contact_potential_eV": 0.16, "shortest_distance_across_A": 0.03}, "definitions": {"work_of_separation_J_per_m2": "The energy to part the interface into two relaxed slabs, with the film still strained.", "shortest_distance_across_A": "The shortest distance between an atom of the substrate and one of the film.", "contact_potential_eV": "The film's work function less the substrate's, on the bare faces that join.", "standard_errors": "Rough allowances for tied endings, a field in a slab, charge in r²SCAN's bands or a semimetal's gap on the k-mesh. They aren't statistical, and leave out the method's own error."}, "search": ["the learned potential PET-MAD, with D3's dispersion, relaxed 96 placings of 6 pairs of endings, and has a work of separation of 4.32 J/m² for this one", "W₂C ends, before relaxing and in one cell of its face, in W₂C, W₂C at 1.6 Å", "LaCu₂ ends, before relaxing and in one cell of its face, in Cu, Cu at 1.2 Å, La at 2.5 Å"], "other_endings": ["in the same DFT with W₂C ending in W₂C, W₂C at 1.5 Å, which ranks 0.26 J/m² behind: contact potential −0.20 eV and work of separation 4.07 J/m², with a bare work function of 4.43 eV for W₂C and Cu–C nearest across (its joined cell's furthest atom, of Cu, moved 2.82 Å; less sure, for a rearranged joined cell and a rearranged bare slab)", "in the same DFT with LaCu₂ ending in Cu, La at 1.2 Å, Cu at 2.5 Å, which ranks 0.32 J/m² behind: contact potential −0.67 eV and work of separation 3.99 J/m², with a bare work function of 4.08 eV for LaCu₂ and Cu–C nearest across (its joined cell's furthest atom, of Cu, moved 1.69 Å; less sure, for a rearranged joined cell)", "another pair of endings ties with the first, in this ranking or in the potential's alone, so its values could have come first"], "bonding": "shortest distance across 1.94 Å (Cu–C, the film's atom first); contacts within 1.17 times their covalent radii and 0.7 Å of both atoms' shortest: Cu–C 8.2 per nm² at 1.94–2.05 Å, Cu–W 14.3 per nm² at 2.53–2.96 Å, La–W 1.0 per nm² at 3.33 Å", "structure": {"cell_A": [[-9.41, 0.0, 0.0], [-4.705, -10.388, 0.0], [0.0, 0.0, 38.4]], "symbols": "C W W W W C C W W W W C C W W W W C C W W W W C C W W W W C C W W W W C C W W W W C C W W W W C C W W W W C C W W W W C C W W W W C C W W W W C C W W W W C C W W W W C C W W W W C C W W W W C La Cu Cu La Cu Cu La Cu Cu La Cu Cu La Cu Cu La Cu Cu La Cu Cu La Cu Cu La Cu Cu La Cu Cu La Cu Cu La Cu Cu La Cu Cu La Cu Cu La Cu Cu La Cu Cu La Cu Cu La Cu Cu La Cu Cu La Cu Cu La Cu Cu La Cu Cu La Cu Cu La Cu Cu", "substrate_atoms": 96, "positions_from_the_learned_potential_A": [[-7.06, -1.3, 6.7], [-8.04, -3.0, 6.99], [-6.07, -4.8, 6.99], [-8.22, -0.42, 8.33], [-5.9, -2.18, 8.33], [-9.41, -3.9, 8.33], [-9.41, -1.3, 9.84], [-5.91, -4.77, 9.85], [-8.21, -3.03, 9.85], [-5.84, -2.17, 11.37], [-8.27, -0.42, 11.37], [-7.06, -3.9, 11.39], [-7.07, -1.3, 12.86], [-8.27, -3.02, 12.87], [-5.84, -4.77, 12.87], [-8.2, -0.44, 14.43], [-5.91, -2.17, 14.4], [-9.43, -3.9, 14.39], [-9.42, -1.3, 15.99], [-5.89, -4.76, 15.83], [-8.21, -3.02, 15.82], [-6.0, -2.14, 17.3], [-8.1, -0.5, 17.44], [-7.05, -3.88, 17.43], [-2.36, -1.3, 6.7], [-3.34, -3.0, 6.99], [-10.77, -4.8, 6.99], [-3.51, -0.42, 8.33], [-1.19, -2.18, 8.33], [-4.71, -3.9, 8.33], [-4.7, -1.3, 9.84], [-10.61, -4.77, 9.85], [-3.5, -3.03, 9.85], [-1.14, -2.17, 11.37], [-3.57, -0.42, 11.37], [-2.35, -3.9, 11.39], [-2.34, -1.3, 12.86], [-3.56, -3.01, 12.86], [-10.55, -4.78, 12.86], [-3.49, -0.42, 14.41], [-1.22, -2.16, 14.44], [-4.68, -3.88, 14.39], [-4.7, -1.29, 15.9], [-10.63, -4.76, 15.87], [-3.48, -3.02, 15.89], [-1.35, -2.08, 17.45], [-3.42, -0.42, 17.32], [-2.33, -3.87, 17.56], [-7.06, -6.49, 6.7], [-8.04, -8.2, 6.99], [-6.07, -9.99, 6.99], [-8.22, -5.61, 8.33], [-5.9, -7.38, 8.33], [-9.41, -9.09, 8.33], [-9.41, -6.5, 9.84], [-5.91, -9.96, 9.85], [-8.21, -8.22, 9.85], [-5.84, -7.37, 11.37], [-8.27, -5.62, 11.37], [-7.06, -9.09, 11.39], [-7.06, -6.49, 12.86], [-8.27, -8.22, 12.87], [-5.84, -9.96, 12.87], [-8.21, -5.64, 14.4], [-5.9, -7.35, 14.4], [-9.44, -9.1, 14.4], [-9.46, -6.51, 15.94], [-5.9, -9.95, 15.85], [-8.23, -8.22, 15.84], [-6.01, -7.31, 17.27], [-8.09, -5.66, 17.29], [-7.05, -9.08, 17.42], [-11.77, -6.49, 6.7], [-12.74, -8.2, 6.99], [-10.77, -9.99, 6.99], [-3.51, -5.61, 8.33], [-10.6, -7.38, 8.33], [-4.71, -9.09, 8.33], [-4.7, -6.5, 9.84], [-10.61, -9.96, 9.85], [-12.91, -8.22, 9.85], [-10.55, -7.37, 11.37], [-3.57, -5.62, 11.37], [-11.76, -9.09, 11.39], [-11.76, -6.49, 12.85], [-12.97, -8.21, 12.86], [-10.55, -9.97, 12.87], [-3.47, -5.61, 14.41], [-10.64, -7.37, 14.41], [-4.69, -9.09, 14.39], [-4.65, -6.48, 15.92], [-10.63, -9.96, 15.92], [-12.89, -8.23, 15.85], [-10.7, -7.42, 17.42], [-3.41, -5.62, 17.42], [-11.75, -9.16, 17.62], [-4.83, -1.47, 31.7], [-6.0, -4.07, 30.76], [-7.96, -4.93, 29.48], [-6.79, -2.34, 28.2], [-4.04, -3.2, 26.99], [-6.0, -4.06, 25.74], [-4.83, -1.47, 24.5], [-5.98, -4.11, 23.23], [-7.95, -4.99, 22.12], [-6.53, -2.53, 20.58], [-3.86, -4.62, 20.17], [-5.68, -4.75, 18.5], [-8.75, -3.2, 31.7], [-9.92, -5.8, 30.76], [-11.88, -6.66, 29.48], [-10.71, -4.07, 28.2], [-7.96, -4.93, 26.99], [-9.93, -5.79, 25.74], [-8.75, -3.2, 24.5], [-10.01, -5.74, 23.29], [-12.12, -6.39, 22.02], [-10.58, -3.77, 21.0], [-8.08, -5.19, 19.76], [-10.33, -4.98, 18.49], [-3.26, -4.93, 31.7], [-4.43, -7.53, 30.76], [-6.4, -8.39, 29.48], [-5.22, -5.8, 28.2], [-11.89, -6.66, 26.99], [-4.44, -7.53, 25.74], [-3.26, -4.93, 24.5], [-4.44, -7.64, 23.26], [-6.19, -8.99, 22.02], [-5.61, -6.71, 20.6], [-11.87, -6.52, 19.67], [-3.83, -8.1, 18.42], [-7.18, -6.67, 31.7], [-8.36, -9.26, 30.76], [-10.32, -10.12, 29.48], [-9.14, -7.53, 28.2], [-6.4, -8.39, 26.99], [-8.36, -9.26, 25.74], [-7.18, -6.66, 24.5], [-8.31, -9.31, 23.21], [-10.21, -10.31, 21.97], [-9.44, -7.48, 21.0], [-5.68, -9.74, 18.63], [-8.36, -8.18, 18.54], [-11.1, -8.4, 31.7], [-7.57, -0.61, 30.76], [-9.53, -1.47, 29.48], [-13.06, -9.26, 28.2], [-10.32, -10.12, 26.99], [-7.57, -0.6, 25.74], [-11.1, -8.39, 24.5], [-7.5, -0.69, 23.23], [-9.61, -1.18, 22.05], [-12.68, -9.41, 20.81], [-10.3, -10.11, 18.73], [-8.55, -3.15, 18.45], [-5.61, -10.13, 31.7], [-2.08, -2.34, 30.76], [-4.04, -3.2, 29.48], [-2.87, -0.6, 28.2], [-9.53, -1.47, 26.99], [-2.08, -2.33, 25.74], [-5.61, -10.12, 24.5], [-2.14, -2.2, 23.28], [-4.02, -3.23, 22.07], [-2.99, -0.65, 20.58], [-9.45, -1.3, 19.63], [-3.79, -2.85, 18.58]], "relaxed_positions_A": [[-7.06, -1.3, 6.7], [-8.04, -3.0, 6.99], [-6.07, -4.8, 6.99], [-8.22, -0.42, 8.33], [-5.9, -2.18, 8.33], [-9.41, -3.9, 8.33], [-9.41, -1.3, 9.84], [-5.91, -4.77, 9.85], [-8.21, -3.03, 9.85], [-5.84, -2.17, 11.37], [-8.27, -0.42, 11.37], [-7.06, -3.9, 11.39], [-7.06, -1.3, 12.86], [-8.27, -3.01, 12.88], [-5.85, -4.78, 12.87], [-8.2, -0.43, 14.45], [-5.92, -2.16, 14.42], [-9.43, -3.9, 14.4], [-9.42, -1.3, 15.98], [-5.88, -4.76, 15.86], [-8.22, -3.01, 15.85], [-6.01, -2.13, 17.33], [-8.11, -0.47, 17.45], [-7.06, -3.87, 17.46], [-2.36, -1.3, 6.7], [-3.34, -3.0, 6.99], [-10.77, -4.8, 6.99], [-3.51, -0.42, 8.33], [-1.19, -2.18, 8.33], [-4.71, -3.9, 8.33], [-4.7, -1.3, 9.84], [-10.61, -4.77, 9.85], [-3.5, -3.03, 9.85], [-1.14, -2.17, 11.37], [-3.57, -0.42, 11.37], [-2.35, -3.9, 11.39], [-2.35, -1.3, 12.86], [-3.55, -3.0, 12.87], [-10.56, -4.78, 12.87], [-3.49, -0.42, 14.42], [-1.22, -2.16, 14.44], [-4.69, -3.88, 14.39], [-4.7, -1.29, 15.92], [-10.63, -4.78, 15.88], [-3.5, -3.01, 15.9], [-1.34, -2.1, 17.44], [-3.41, -0.42, 17.33], [-2.35, -3.86, 17.58], [-7.06, -6.49, 6.7], [-8.04, -8.2, 6.99], [-6.07, -9.99, 6.99], [-8.22, -5.61, 8.33], [-5.9, -7.38, 8.33], [-9.41, -9.09, 8.33], [-9.41, -6.5, 9.84], [-5.91, -9.96, 9.85], [-8.21, -8.22, 9.85], [-5.84, -7.37, 11.37], [-8.27, -5.62, 11.37], [-7.06, -9.09, 11.39], [-7.05, -6.49, 12.86], [-8.26, -8.2, 12.88], [-5.85, -9.97, 12.88], [-8.22, -5.63, 14.41], [-5.9, -7.35, 14.42], [-9.43, -9.1, 14.4], [-9.44, -6.51, 15.94], [-5.88, -9.96, 15.87], [-8.23, -8.21, 15.85], [-6.01, -7.31, 17.32], [-8.09, -5.65, 17.33], [-7.04, -9.08, 17.45], [-11.77, -6.49, 6.7], [-12.74, -8.2, 6.99], [-10.77, -9.99, 6.99], [-3.51, -5.61, 8.33], [-10.6, -7.38, 8.33], [-4.71, -9.09, 8.33], [-4.7, -6.5, 9.84], [-10.61, -9.96, 9.85], [-12.91, -8.22, 9.85], [-10.55, -7.37, 11.37], [-3.57, -5.62, 11.37], [-11.76, -9.09, 11.39], [-11.76, -6.49, 12.85], [-12.97, -8.2, 12.87], [-10.56, -9.98, 12.87], [-3.49, -5.61, 14.42], [-10.63, -7.37, 14.42], [-4.69, -9.09, 14.4], [-4.66, -6.47, 15.94], [-10.62, -9.96, 15.92], [-12.89, -8.2, 15.87], [-10.7, -7.4, 17.43], [-3.41, -5.6, 17.44], [-11.75, -9.14, 17.62], [-4.83, -1.53, 31.84], [-6.0, -4.13, 30.91], [-7.96, -4.99, 29.62], [-6.79, -2.4, 28.34], [-4.05, -3.26, 27.13], [-6.01, -4.13, 25.89], [-4.83, -1.53, 24.64], [-5.97, -4.2, 23.35], [-7.92, -5.05, 22.21], [-6.54, -2.53, 20.72], [-3.83, -4.58, 20.19], [-5.68, -4.73, 18.54], [-8.75, -3.27, 31.84], [-9.93, -5.86, 30.91], [-11.89, -6.73, 29.62], [-10.71, -4.13, 28.34], [-7.97, -4.99, 27.13], [-9.93, -5.86, 25.89], [-8.75, -3.26, 24.64], [-9.99, -5.81, 23.42], [-12.09, -6.44, 22.09], [-10.53, -3.83, 21.12], [-8.08, -5.18, 19.81], [-10.33, -4.94, 18.53], [-3.26, -5.0, 31.84], [-4.44, -7.59, 30.91], [-6.4, -8.46, 29.62], [-5.22, -5.86, 28.34], [-11.89, -6.72, 27.13], [-4.44, -7.59, 25.89], [-3.26, -4.99, 24.64], [-4.42, -7.68, 23.36], [-6.22, -9.02, 22.13], [-5.6, -6.68, 20.69], [-11.88, -6.53, 19.71], [-3.82, -8.11, 18.46], [-7.18, -6.73, 31.84], [-8.36, -9.33, 30.91], [-10.32, -10.19, 29.62], [-9.15, -7.59, 28.34], [-6.4, -8.45, 27.13], [-8.36, -9.32, 25.89], [-7.18, -6.72, 24.64], [-8.32, -9.36, 23.35], [-10.24, -10.32, 22.15], [-9.41, -7.54, 21.02], [-5.66, -9.76, 18.65], [-8.41, -8.22, 18.53], [-11.1, -8.46, 31.84], [-7.57, -0.67, 30.91], [-9.53, -1.53, 29.62], [-13.07, -9.32, 28.34], [-10.32, -10.19, 27.13], [-7.57, -0.66, 25.89], [-11.1, -8.45, 24.64], [-7.54, -0.74, 23.36], [-9.63, -1.21, 22.11], [-12.71, -9.44, 20.9], [-10.27, -10.05, 18.7], [-8.54, -3.13, 18.51], [-5.62, -10.19, 31.84], [-2.08, -2.4, 30.91], [-4.04, -3.26, 29.62], [-2.87, -0.67, 28.34], [-9.53, -1.53, 27.13], [-2.09, -2.4, 25.89], [-5.61, -10.19, 24.64], [-2.14, -2.22, 23.4], [-3.99, -3.34, 22.19], [-3.06, -0.69, 20.63], [-9.47, -1.32, 19.67], [-3.81, -2.86, 18.58]], "largest_force_eV_per_A": 0.069}, "notes_on_the_results": {"warnings": ["The joined cell has rearranged, moving an atom of Cu in LaCu₂ by 2.7 Å, and another search could end elsewhere.", "The crystals have begun to react or mix, and the values include that. These atoms have lost at least half of their shortest bonds to their own crystal, and are bonded to the other: 1 Cu of LaCu₂ (from Cu to C).", "Alone, the slab of LaCu₂ has rearranged, moving an atom of Cu by 2.5 Å, much as in the joined cell. Its bare levels are that slab's, and the work is measured against it."]}, "run_times": ["structure search with the learned potential PET-MAD and D3 (168 atoms): 699 s on 16 vCPUs (AMD EPYC).", "r²SCAN+rVV10 relaxation of a slab in our DFT code, 3 runs (168 atoms): 4,261 to 6,236 s each on 16 vCPUs (Intel Xeon).", "r²SCAN+rVV10 single point of a slab in our DFT code, 2 runs (168 atoms): 906 to 1,740 s each on 60 vCPUs (AMD EPYC, Intel Xeon).", "r²SCAN+rVV10 relaxation of a slab in our DFT code, 4 runs (72 to 168 atoms): 105 to 679 s each on 16 vCPUs (Intel Xeon).", "r²SCAN+rVV10 single point of a slab in our DFT code, 3 runs (72 to 96 atoms): 103 to 301 s each on 16 vCPUs (Intel Xeon).", "r²SCAN+rVV10 relaxation of a slab in our DFT code (72 atoms): 549 s on 16 vCPUs (Intel Xeon).", "r²SCAN+rVV10 single point of a slab in our DFT code (72 atoms): 1,097 s on 16 vCPUs (Intel Xeon).", "r²SCAN+rVV10 single point of a slab in our DFT code (168 atoms): 517 s on 60 vCPUs (Intel Xeon)."]}